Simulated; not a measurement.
{"formula": "Hf3Cu2Al7", "space_group": "R-3m", "property": "electric field gradients and quadrupole couplings", "method": {"name": "r²SCAN", "program": "dft", "known_error": "In our tests on 74 crystals, 83 quadrupole couplings of various elements lay typically 10% from the measured ones, and within 25% four times in five, though small ones can be far off."}, "notes": ["The gradients are for atoms at rest. Vzz is the tensor's principal value of largest size. A coupling is the size of eQVzz/h, for the isotope's tabulated quadrupole moment Q (Stone, IAEA, INDC(NDS)-0833, 2021). A site's number counts its element's sites in the structure's order.", "Spin–orbit coupling is left out, which can move the gradients at and beside Hf. In our tests it moved some heavy elements' by next to nothing, and Bi's in Bi₂Se₃ by over half."], "caution": "Some of these results are doubtful; see the notes after them.", "values": {"sites": {"Hf1": {"Vzz_1e21_V_per_m2": -5.62, "asymmetry": 0.0, "isotope": "177Hf", "quadrupole_coupling_size_MHz": 458, "highest_NQR_line_MHz": 98.2}, "Hf2": {"Vzz_1e21_V_per_m2": 4.34, "asymmetry": 0.0, "isotope": "177Hf", "quadrupole_coupling_size_MHz": 354, "highest_NQR_line_MHz": 75.8}, "Cu": {"Vzz_1e21_V_per_m2": -0.08, "asymmetry": 0.0, "Vzz_axis": "along c", "isotope": "63Cu", "quadrupole_coupling_size_MHz": 0.432, "highest_NQR_line_MHz": 0.216}, "Al1": {"Vzz_1e21_V_per_m2": 0.29, "asymmetry": 0.0, "isotope": "27Al", "quadrupole_coupling_size_MHz": 1.03, "highest_NQR_line_MHz": 0.308}, "Al2": {"Vzz_1e21_V_per_m2": -0.36, "asymmetry": 0.09, "isotope": "27Al", "quadrupole_coupling_size_MHz": 1.29, "highest_NQR_line_MHz": 0.386}}}, "structure": {"cell": {"a": 5.24, "c": 24.296}, "sites": [["Hf", "3a", 0, 0, 0], ["Hf", "6c", 0, 0, 0.1431], ["Cu", "6c", 0, 0, 0.3343], ["Al", "3b", 0, 0, 0.5], ["Al", "18h", 0.1638, 0.8362, 0.253]], "relaxed_in": "r²SCAN", "starting_structure": "a calculated one from the Alexandria database"}, "ground_state": {"method": "r²SCAN", "program": "dft", "energy_above_hull_meV_per_atom": 55, "magnetic_order": "none"}, "notes_on_the_results": {"notes": ["At Cu, a coarser mesh of k-points changes the gradient by 39%.", "By Löwdin's projections, Cu's d orbitals hold 9.70 electrons, and dxy + dx²−y² − (dxz + dyz)/2 − dz² is +0.04, with z along the axis of Vzz. These counts move charge from anions to cations, so they compare only between sites with like neighbours, and to about 0.03 electron. A positive imbalance makes Vzz more positive, but uneven p orbitals, which aren't counted, often outweigh it.", "At Hf1, Hf2, Al1 and Al2, a coarser mesh of k-points may change the gradient by up to a quarter, or by 0.04 × 10²¹ V/m² where it is small."]}, "run_times": {"this_property": ["r²SCAN single point with electric field gradients (12 atoms, 1,323 k-points): 15 s on 16 vCPUs (AMD EPYC).", "r²SCAN single point with electric field gradients (12 atoms, 500 k-points): 17 s on 4 vCPUs (AMD EPYC).", "r²SCAN single point (12 atoms, 500 k-points): 27 s on 4 vCPUs (AMD EPYC).", "Together these used 6.9 vCPU-minutes."]}}